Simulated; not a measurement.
{"formula": "GeAs", "space_group": "R3m", "property": "optical response and colour of a metal", "method": {"name": "r²SCAN+rVV10", "program": "dft", "known_error": "In our tests on 21 metals, its reflectance near 633 nm missed the measured one by 4 percentage points in the median, but by 19 to 28 in copper, TiN and AuAl₂, and in an earlier test by 38 in VN."}, "notes": ["The spectrum is that of independent particles, without local fields or spin–orbit coupling. The free electrons' damping isn't calculated, but taken as 0.1 eV. The transitions between bands are smeared by 0.1 eV, and their lifetimes, which would smooth peaks and dips, are left out.", "A reflectance is a flat surface's at normal incidence, and the colour is that of its mirror reflection in daylight. They and ε are means over polarisations. The film is free-standing and has that mean ε, and the sunlight is AM1.5G. The sphere is far smaller than the wavelength, and a value for a range is a mean over photon energy.", "Local fields would change ε most for light polarised perpendicular to its layers."], "caution": "Some of these results are doubtful; see the notes after them.", "structure": {"cell": {"a": 3.765, "c": 23.579}, "sites": [["Ge", "3a", 0, 0, 0], ["Ge", "3a", 0, 0, 0.104], ["As", "3a", 0, 0, 0.2858], ["As", "3a", 0, 0, 0.485]], "relaxed_in": "r²SCAN+rVV10", "starting_structure": "a calculated one from the Alexandria database"}, "values": {"unscreened_plasma_energy_of_free_electrons_eV": null, "polarisation_of_plasmon_and_onset": "none, as they are those of the mean ε", "lowest_plasmon_eV": null, "interband_onset_eV": 1.8, "reflectance_percent": {"450 nm": 47, "550 nm": 41, "633 nm": 38, "650 nm": 38}, "permittivity_at_633_nm": {"ε1": 18, "ε2": 1.6}, "interband_ε2": {"0.5 eV": 0.01, "0.75 eV": 0.14, "1 eV": 0.29, "1.25 eV": 0.39, "1.5 eV": 0.51, "2 eV": 1.8, "3 eV": 19, "5 eV": 12}, "colour_CIELAB": {"L*": 70, "a*": 0, "b*": -7, "C*": 7}, "sunlight_absorbed_by_an_opaque_piece_percent": 62, "daylight_through_a_10_nm_film_percent": 41, "width_of_hyperbolic_range_eV": 0.0, "absorption_of_a_small_sphere_in_water_um2_per_um3": {"400 to 700 nm": 2.9, "700 to 1350 nm": 0.23}, "mean_interband_ε2_from_800_to_2500_nm": 0.28}, "ground_state": {"method": "r²SCAN+rVV10", "program": "dft", "energy_above_hull_meV_per_atom": 20, "magnetic_order": "none"}, "notes_on_the_results": {"notes": ["In this method it is a semimetal, whose few free carriers depend on how the Fermi level is smeared. Their plasma energy comes out about 0.6 eV (0.5 across c and 0.7 along c), which is too rough to count as a value, and the plasmon gets none either.", "Up to 8 eV, the mean ε₂ of the transitions between bands has a local peak of 28 at 3.7 eV. It first reaches 1 at 1.80 eV.", "The absorption of a small sphere of it in water has no strong, clear peak between 0.5 and 5 eV, but rises to 36 μm² per μm³ by 5 eV. The sphere's plasmon needs ε₁ near −3.5 and a small ε₂.", "From 4.21 eV to 5.71 eV, ε₁ is negative for one polarisation and positive for another, and that is the widest of several such stretches. But to count as hyperbolic it has to be larger in size than ε₂ in both, and no such range is 0.05 eV wide. Within that stretch it comes nearest at 4.72 eV, where ε is −7.5 + 14i across c and 5.8 + 7.7i along c.", "The remaining notes are on the crystal's structure and ground state.", "The crystal's relaxation began in space group Cm with 4 atoms in the primitive cell, and ended within 0.03 Å of the higher symmetry of space group R3m.", "The crystal lies 20 meV per atom above another structure of this formula, one from the Materials Project in space group C2/m.", "The ground state's bands, in r²SCAN+rVV10, touch or overlap only slightly, and that functional can close a real gap."]}, "run_times": {"this_property": ["r²SCAN+rVV10 single point with independent-particle optics (4 atoms, 722 k-points, 361-point k-mesh for the optics, 57 bands, k·p interpolation between the k-points): 36 s on 4 vCPUs (AMD EPYC)."]}}